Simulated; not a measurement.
{"formula": "IrSe2", "space_group": "Pnma", "property": "Seebeck coefficient against doping and temperature", "of": {"carriers": "holes"}, "method": {"name": "Boltzmann equation at a constant relaxation time, on r²SCAN's bands with spin–orbit coupling", "program": "The DFT code and BoltzTraP2 26.3.1", "known_error": "In our tests on six undoped semimetals at 300 K, it had the wrong sign in four, and missed the measured coefficients by 9 to 177 μV/K. In later tests with the DFT code on ScAs and WSi₂, whose bands overlap by over 1 eV, it had the right signs, and missed their small coefficients by up to 7 μV/K. Our only test on a doped crystal whose bands overlap by over 0.1 eV in r²SCAN was Cu₃SbSe₄, which is really a semiconductor, and there it missed measured coefficients by up to 340 μV/K. Our checks add no k-points between the lines that a note describes, so a value can occasionally be off by several times what they show, above all where many bands cross near an edge, as in a supercell."}, "notes": ["Each mass is that of one parabolic band with as many holes and the same conductivity or Seebeck coefficient. Those are of the holes alone, and count the undoped crystal's own among them.", "The values without an axis are for grains of all orientations side by side.", "While one sign of carrier conducts, the coefficient depends on how the relaxation time changes with energy, and not on its length. The second set of values has scattering in proportion to the density of states, which in doped crystals missed measurements by more, nearly always falling short, and sometimes had the wrong sign. Among undoped semimetals it had the measured sign in CoSi, NbP, NbAs, TaAs and ScAs, but on r²SCAN's bands not in Fe₂VAl.", "Doping only moves the Fermi level in the static crystal's bands, which is crude at 10²¹ per cm³. Phonon drag and polarons are left out, and whether the crystal can be so doped or so heated isn't calculated.", "The remaining notes are on the crystal's structure and ground state.", "A crystal with this formula and space group has been made, but this one began from another, predicted structure, and needn't have the same arrangement of atoms."], "caution": "Some of these results are doubtful; see the notes after them.", "values": {"net_doping_per_cm3": [1e+18, 1e+19, 1e+20, 1e+21], "seebeck_coefficient_microvolt_per_K": {"300 K": [17, 18, 20, 23], "600 K": [17, 18, 20, 33], "900 K": [15, 15, 17, 31]}, "seebeck_coefficient_with_scattering_by_density_of_states_microvolt_per_K": {"300 K": [18, 18, 19, 7], "600 K": [8, 8, 9, 10], "900 K": [0, 0, 1, 7]}, "seebeck_coefficient_by_axis_microvolt_per_K": {"a": {"300 K": [28, 29, 32, 30], "600 K": [35, 36, 38, 46], "900 K": [41, 41, 42, 50]}, "b": {"300 K": [9, 9, 11, 11], "600 K": [0, 0, 1, 10], "900 K": [-12, -12, -11, -2]}, "c": {"300 K": [-18, -18, -15, 25], "600 K": [-23, -22, -17, 35], "900 K": [-30, -29, -25, 19]}}, "conductivity_over_relaxation_time_1e18_per_ohm_m_s": {"300 K": [61, 62, 63, 80], "600 K": [70, 70, 71, 81], "900 K": [78, 78, 78, 85]}, "conductivity_over_relaxation_time_by_axis_1e18_per_ohm_m_s": {"a": {"300 K": [99, 100, 100, 150], "600 K": [120, 120, 120, 140], "900 K": [130, 130, 130, 150]}, "b": {"300 K": [70, 70, 71, 81], "600 K": [76, 76, 76, 80], "900 K": [81, 81, 81, 81]}, "c": {"300 K": [15, 15, 15, 15], "600 K": [19, 19, 18, 19], "900 K": [24, 24, 24, 24]}}, "undoped_seebeck_coefficient_microvolt_per_K": {"300 K": 17, "600 K": 17, "900 K": 15}, "undoped_seebeck_coefficient_with_scattering_by_density_of_states_microvolt_per_K": {"300 K": 18, "600 K": 8, "900 K": 0}, "undoped_seebeck_coefficient_by_axis_microvolt_per_K": {"a": {"300 K": 28, "600 K": 35, "900 K": 41}, "b": {"300 K": 9, "600 K": 0, "900 K": -12}, "c": {"300 K": -18, "600 K": -23, "900 K": -30}}, "undoped_conductivity_over_relaxation_time_1e18_per_ohm_m_s": {"300 K": 61, "600 K": 70, "900 K": 78}, "undoped_conductivity_over_relaxation_time_by_axis_1e18_per_ohm_m_s": {"a": {"300 K": 99, "600 K": 120, "900 K": 130}, "b": {"300 K": 70, "600 K": 76, "900 K": 81}, "c": {"300 K": 15, "600 K": 19, "900 K": 24}}, "undoped_carriers_of_each_sign_per_cm3": {"300 K": 5.2e+20, "600 K": 6.9e+20, "900 K": 9.2e+20}, "fermi_level_below_the_valence_band_top_eV": {"300 K": [0.13, 0.13, 0.14, 0.21], "600 K": [0.13, 0.13, 0.14, 0.2], "900 K": [0.13, 0.13, 0.14, 0.19]}, "conductivity_mass_in_electron_masses": {"300 K": [0.42, 0.42, 0.42, 0.48], "600 K": [0.5, 0.5, 0.5, 0.58], "900 K": [0.62, 0.62, 0.62, 0.69]}, "seebeck_mass_in_electron_masses": {"300 K": [2.1, 2.1, 2.0, 1.6], "600 K": [1.8, 1.8, 1.8, 1.7], "900 K": [1.7, 1.7, 1.7, 1.6]}, "highest_power_factor_over_relaxation_time_1e10_W_per_m_K2_s": {"300 K": 4.9, "600 K": 8.9, "900 K": 8.0}, "doping_at_that_power_factor_per_cm3": {"300 K": 7e+20, "600 K": 1e+21, "900 K": 1e+21}, "seebeck_coefficient_at_that_power_factor_microvolt_per_K": {"300 K": 26, "600 K": 33, "900 K": 31}, "overlap_of_these_bands_eV": 0.32}, "structure": {"cell": {"a": 12.444, "b": 3.746, "c": 5.115}, "sites": [["Ir", "4c", 0.1348, 0.25, 0.0278], ["Se", "4c", 0.3088, 0.25, 0.8066], ["Se", "4c", 0.4475, 0.25, 0.2707]], "relaxed_in": "r²SCAN", "starting_structure": "a calculated one from the Alexandria database"}, "ground_state": {"method": "r²SCAN", "program": "dft", "energy_above_hull_meV_per_atom": 33, "magnetic_order": "none"}, "notes_on_the_results": {"notes": ["The undoped crystal's own electrons and holes change the coefficient by 10 μV/K or more up to 10²¹ per cm³ at 300 K, up to 10²¹ at 600 K and up to 10²¹ at 900 K, and the second set's often at heavier doping and lower temperature too. Those values hang on the overlap, and on giving electrons and holes the same relaxation time. r²SCAN can close a real gap.", "The bands have an overlap of 0.32 eV, against an overlap of 0.40 eV without spin–orbit coupling. A narrow gap or an overlap can change much with the method, and these results with it.", "The sums count the calculated bands' states within 1.2 eV of the band edges, with BoltzTraP2's limit on the Fermi function's argument (fd._FD_XMAX) set to 60. For the second set, our script finds the mean squared velocity at each energy in bins of 0.005 meV, on up to eight randomly shifted k-meshes.", "BoltzTraP2 interpolated the bands from 3,041 k-points that symmetry leaves distinct, and misses further points near the edges by about 1 meV. The crystal's lattice planes lie up to 12.4 Å apart, so each k-point near a band edge was put on a line of 16 across the zone, at right angles to those planes. As a check, the sums were repeated with lines of half as many, and with a Fourier series that is smoother from one line to the next, and on a coarser mesh of the interpolated bands, each time with other random shifts. That changes the given tables of Seebeck coefficients and conductivities by 4% or less, with a coefficient's size taken as at least 86 μV/K and at most 500.", "If the real crystal has a gap, even HSE06 may leave it too narrow or closed, since the structure was relaxed without one, which can move the bonds that set it.", "The undoped values hang on the overlap, and the coefficient above all on the assumption that electrons and holes have the same relaxation time.", "The highest power factor is sought among the dopings of 10¹⁷ to 10²¹ per cm³ that give the coefficient the carriers' own sign, and leave the Fermi level within 0.5 eV of the overlap. At 600 and 900 K it is still rising at one of those limits. At 300, 600 and 900 K its coefficient is under 100 μV/K in size, so the carriers' own conduction of heat would leave a poor thermoelectric.", "The remaining notes are on the crystal's structure and ground state.", "The crystal lies 33 meV per atom above another structure of this formula, a measured one (COD 9009096) in space group Pnma too but with its atoms arranged differently."]}, "run_times": {"this_property": ["r²SCAN+SOC single point with band energies, 7 runs (12 atoms, 240 k-points): from 57 s (bands at 44 k-points) to 2.0 min (bands at 128 k-points) on 16 vCPUs (Intel Xeon), summing to 12 min.", "r²SCAN+SOC single point with band energies, 12 runs (12 atoms, 240 k-points, bands at 191 k-points): 74 s to 4.8 min each on 16 vCPUs (Intel Xeon), summing to 39 min.", "BoltzTraP2, band interpolation and Boltzmann transport, 4 runs (12 atoms, 10 bands): from 58 s (2,029 irreducible k-points) to 2.3 min (3,041 irreducible k-points) on 4 vCPUs (AMD EPYC), summing to 6.4 min.", "Together these used 14 vCPU-hours."]}}